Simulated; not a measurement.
{"formula": "Ba2GdTaO6", "space_group": "Fm-3m", "property": "Bader charges", "method": {"name": "r²SCAN, with Bader's analysis of the density", "program": "our DFT code", "known_error": "In our tests on over 100 crystals, our DFT code's and VASP's mean charges of an element differed by 0.01 e in the median, and by about 0.3 e at most, in perchlorates, where our DFT code's match a calculation with all the electrons."}, "notes": ["A Bader charge is not an oxidation state: in a salt it's usually smaller, and in an alloy it also counts how the atoms share the space.", "Our own script averages the atoms' charges, and gives any maximum of the density on a bond between two like atoms of a non-metal or metalloid to those atoms.", "The values leave out spin–orbit coupling.", "The remaining notes are on the crystal's structure and ground state.", "In a wide-gap oxide of Ti, V, Nb, Ta, Mo or W, the gap in r²SCAN is typically 0 to 15% below the measured edge of absorption, by our tests.", "With spin–orbit coupling a gap in r²SCAN is usually too narrow, so it needn't be nearer the real one than the gap without.", "r²SCAN can choose the wrong magnetic order, or give one to a crystal that really has none."], "caution": "The crystal's structure or ground state is in some doubt; see the notes after the results.", "values": {"mean_charges_e": {"Ba": 1.59, "Gd": 2.12, "Ta": 3.0, "O": -1.38}, "mean_basin_volumes_Å3": {"Ba": 23.4, "Gd": 13.7, "Ta": 8.8, "O": 14.2}}, "structure": {"cell": {"a": 8.52}, "sites": [["Ba", "8c", 0.25, 0.25, 0.25], ["Gd", "4a", 0, 0, 0], ["Ta", "4b", 0.5, 0.5, 0.5], ["O", "24e", 0.2661, 0, 0]], "relaxed_in": "r²SCAN", "starting_structure": "a calculated one from the Materials Project"}, "ground_state": {"method": "r²SCAN", "program": "our DFT code", "energy_above_hull_meV_per_atom": 0, "magnetic_order": "ferromagnetic", "kind_of_order_is_decided_in_this_method": false}, "notes_on_the_results": {"notes": ["The remaining notes are on the crystal's structure and ground state.", "The magnetic order is undecided, since the lowest states are too close to rank with confidence.", "The gap depends on the order: in r²SCAN and on the same k-points, another state, with opposed spins and no net moment, has a gap that is 0.25 eV wider."]}, "run_times": {"this_property": ["Our DFT code, r²SCAN single point with Bader charges (10 atoms, 6×6×6 k-mesh, spin-polarised): 44 s on 4 vCPUs (Intel Xeon)."]}}